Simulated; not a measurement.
{"formula": "Ba3In2O6", "space_group": "I4/mmm", "property": "point defect", "of": {"defect": "interstitial O"}, "method": {"name": "HSE06 supercell at one k-point, with the atoms held where r²SCAN left them after a search in PBEsol, and corrected for its size", "program": "VASP 6.6.1, with our DFT code for the band gap and the permittivities, and pydefect 0.10.1 for the correction", "known_error": "This sort of defect wasn't checked systematically, but donors' levels deeper than 0.1 eV were 0.3 eV from measured ones on average, and anion vacancies' 0.5 eV; it binds localised holes less deeply than our study in r²SCAN, by up to 2 eV in the widest gaps."}, "notes": ["Charges from 0 to −2 were calculated, in a supercell of 99 atoms whose images lie 12.6 Å apart. There, at one mean-value k-point, away from Γ, VASP relaxed nine defect structures with PBEsol, and then, with r²SCAN, the best at each charge that the defect held. A relaxation stops, often at its first step in the second functional, once it is predicted to gain under 4 meV more in the first or 8 meV in the second, and that gain is counted. One that runs out of steps may have up to 50 meV left. The size correction (after Kumagai and Oba) uses a static permittivity of 17 to 25 by axis.", "Only its likeliest places were calculated, so a lower one may have been missed. Only the nearest neighbours are listed, so longer bonds may be left out.", "The remaining notes are on the crystal's structure and ground state.", "The gap of an oxide of Zn, Cd, In or tetravalent Sn in r²SCAN is often half the real one."], "caution": "Some of these results are doubtful; see the notes after them.", "values": {"host_band_gap_eV": 2.1, "stable_charges": null, "transition_levels": [{"charges": "0/-2", "above_valence_band_eV": null, "below_conduction_band_eV": null}]}, "structure": {"cell": {"a": 4.203, "c": 21.653}, "sites": [["Ba", "2a", 0, 0, 0], ["Ba", "4e", 0, 0, 0.1831], ["In", "4e", 0, 0, 0.3977], ["O", "4e", 0, 0, 0.3016], ["O", "8g", 0, 0.5, 0.084]], "relaxed_in": "r²SCAN", "starting_structure": "a measured one from the Crystallography Open Database"}, "ground_state": {"method": "r²SCAN", "program": "our DFT code", "energy_above_hull_meV_per_atom": 0, "magnetic_order": "none"}, "notes_on_the_results": {"notes": ["VASP then ran HSE06 on three of the defect's structures and on the perfect cell, with the atoms held. Those are the states that were stable in r²SCAN or might become so, and the hybrid hasn't tested any other charge. The valence-band top is the perfect cell's highest level, moved by r²SCAN's step from its k-point to the true top, and the gap of 2.1 eV is HSE06's by our DFT code.", "As the Fermi level rises through the gap, the defect's charge seems to go from 0 to −2. (0/−2) isn't settled: at a charge of −1, the study in r²SCAN, with self-interaction taken out, traps its hole, and the hybrid binds it less than that study does, and by under 0.6 eV if at all, on a structure from that study. Whatever that state's energy, the charges 0 and −2 cross 0.68 eV above the valence-band top and 1.41 eV below the conduction-band bottom. The charge of 0 may not be stable at all, since the state at a charge of −1 may lie lower. No positive state was found to be stable in the gap.", "Counting from the valence-band top, the study from r²SCAN's energies, in the same gap, has (0/−1) unsettled at 0.27 eV; (−1/−2) at 0.75 eV. That study's energy at a charge of −1 isn't plain r²SCAN's, whose self-interaction tends to spread a carrier. The trapped hole's energy is taken from its orbital, as calculated in the same structure without that carrier.", "At a charge of −2, it has 2 In at 2.09 Å and 4 Ba at 2.84 Å. At a charge of 0, it has 1 O at 1.50 Å, and one O atom has moved 0.8 Å away from it.", "At a charge of 0, HSE06 leaves a force of 0.9 eV/Å, net of any in the perfect cell, on an atom, so that state might gain up to some tenths of an eV by relaxing. With self-interaction taken out, the study in r²SCAN traps a hole 0.75 eV from the valence-band top, at a charge of −1. Methods can differ by half an eV or more on such a carrier, even on one structure.", "No run was made at a positive charge, since the search stops where PBEsol shows no level of the defect's own for more holes, so such a state isn't ruled out.", "These further numbers aren't settled. A state at a charge of −1 isn't counted, since a carrier is bound less than in r²SCAN with its self-interaction taken out. If it is counted, then by HSE06's own states, at 0, −1 and −2, the metastable (−1/−2) lies 0.45 eV above the valence-band top."]}, "run_times": {"this_property": ["Our DFT code, r²SCAN single point (11 atoms, 64 k-points): 6 s on 4 vCPUs (AMD EPYC).", "Our DFT code, HSE06 single point with band energies (11 atoms, 147 k-points, bands at 2 k-points): 84 s on 16 vCPUs (AMD EPYC).", "Our DFT code, r²SCAN single point with band energies (11 atoms, 147 k-points, bands at 4 k-points): 22 s on 4 vCPUs (Intel Xeon).", "Our DFT code, r²SCAN DFPT Γ-point phonons, permittivity and Born charges with their ground state (11 atoms, 100 k-points, further k-points of its own for the field's response): 35 s on 16 vCPUs (AMD EPYC).", "pydefect, finite-size charge corrections, 14 runs: 2 to 6 s each on 4 vCPUs, summing to 45 s.", "Its runs, timed or not, include those on the perfect crystal, and the semilocal search for the defect's structures."]}}